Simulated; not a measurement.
{"formula": "SrPd4Ag", "space_group": "F-43m", "property": "electric field gradients and quadrupole couplings", "method": {"name": "r²SCAN", "program": "our DFT code", "known_error": "In our tests on 74 crystals, 83 quadrupole couplings of various elements lay typically 10% from the measured ones, and within 25% four times in five, though small ones can be far off."}, "notes": ["The gradients are for atoms at rest. Vzz is the tensor's principal value of largest size. A coupling is the size of eQVzz/h, for the isotope's tabulated quadrupole moment Q (Stone, IAEA, INDC(NDS)-0833, 2021).", "The gradient at Pd is what is left of large parts that cancel. In our repeats of gradients over 0.3 × 10²¹ V/m² that passed our other checks, our DFT code's and VASP's sizes differed by over a quarter at 3 of 36 sites of Pd and 12 of 55 of Pt."], "values": {"sites": {"Sr": {"Vzz_1e21_V_per_m2": 0.0}, "Pd": {"Vzz_1e21_V_per_m2": -5.05, "asymmetry": 0.0, "Vzz_axis": "along ⟨111⟩", "isotope": "105Pd", "quadrupole_coupling_size_MHz": 80.6, "highest_NQR_line_MHz": 24.2}, "Ag": {"Vzz_1e21_V_per_m2": 0.0}}}, "structure": {"cell": {"a": 7.621}, "sites": [["Sr", "4a", 0, 0, 0], ["Pd", "16e", 0.6244, 0.6244, 0.6244], ["Ag", "4c", 0.25, 0.25, 0.25]], "relaxed_in": "r²SCAN", "starting_structure": "a calculated one from the Alexandria database"}, "ground_state": {"method": "r²SCAN", "program": "our DFT code", "energy_above_hull_meV_per_atom": 43, "magnetic_order": "none"}, "notes_on_the_results": {"notes": ["Among the atoms of Pd, Vzz lies along 4 different directions.", "By Löwdin's projections, Pd's d orbitals hold 9.37 electrons, and dxy + dx²−y² − (dxz + dyz)/2 − dz² is +0.12, with z along the axis of Vzz. These counts move charge from anions to cations, so they compare only between sites with like neighbours, and to about 0.03 electron. A positive imbalance makes Vzz more positive, but uneven p orbitals, which aren't counted, often outweigh it."]}, "run_times": {"this_property": ["Our DFT code, r²SCAN single point with electric field gradients, 2 runs (6 atoms): 15 s (12×12×12 k-mesh) and 25 s (15×15×15 k-mesh) on 4 vCPUs (AMD EPYC).", "Our DFT code, r²SCAN single point (6 atoms, 9×9×9 k-mesh): 14 s on 4 vCPUs (AMD EPYC).", "Together these used 3.6 vCPU-minutes."]}}